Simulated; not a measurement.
{"material": "amorphous SiO₂/largely crystalline HfO₂ with an oxide layer of 50% Ta and 50% W, at 3.6×10¹⁴ cations/cm²", "family": "thinner and thicker dipole layers between amorphous silica and largely crystalline hafnia", "design": {"dopant": "W", "codopant": "Ta", "share": 50, "cations": 4}, "added_cations_1e14_per_cm2": {"Ta": 1.81, "W": 1.81}, "method": "Learned potentials made this structure. NEP89 quenched the two films, and PET-MAD relaxed them, and then, with every mass set to 25 u, melted the middle of the stack at 5000 K, held it at 3200 K for 4.5 ps, cooled it to 1400 K in 9 ps and then to 100 K, and relaxed it. r²SCAN at 500 eV (PAW, Γ point, dipole correction) then relaxed it for up to 12 steps, towards 0.12 eV/Å. Atoms tagged 0 stayed where the potentials put them, and those tagged 2 moved as one body. The undoped stacks' and crystalline oxides' values were calculated beforehand in the DFT code, with the same PAW files. A threshold shift is the vacuum step of a blank, which is the same stack with a layer of HfO₂, less this stack's. The blank's layer has as many cations as this one. What HSE06 adds to the blank is taken from a blank with eight. No cell was tested for whether bonds still join the silica to the hafnia.", "check_against_measurements": "At this dose the method failed its check. With La, Al and Y, mean shifts from the blank were 0.165 V off, where predicting no shift gives 0.166, though the three came out in the measured order. From the stack with no layer, which wasn't the check's zero, they were 0.05 V off. The measured values were interpolated or scaled from other doses, and the other elements and quantities are unchecked at this one. Measured with Ta alone, in other stacks: about +0.1 V from a cap of unknown dose (Sato et al., VLSI Symposium 2008). No measured shift was compared for W.", "limits": "There is no silicon channel, gate metal or fixed charge, and the layer was put at the interface by hand. The potentials have no explicit long-range electrostatics. PET-MAD's energies favour large dipoles more than r²SCAN's do, so it probably exaggerates differences between layers. The slab's free faces can set its gap. The melt's height is fixed by an assumed volume for each oxide, which the added thickness mostly repeats.", "note": "This is one small glass. Its step scatters from glass to glass by 0.6 to 1.2 V, depending on the layer, so only the mean of many is a prediction. A state's shares are as the DFT code divides it among the atoms, and another division would give other shares.", "zero_of_the_shifts": "The blank only adds HfO₂ to HfO₂, which should shift nothing, yet its vacuum step lies 0.21 ± 0.05 V from that of the stack with no layer, for an unknown cause. So the zero of these shifts is unsure by about that much, and those from the blank were mostly more negative than the measured ones. This layer's mean shift is negative from the blank and positive from the stack with no layer, so the calculation doesn't show which way it moves a threshold.", "threshold_shift_of_all_cells_V": {"mean": -0.165, "standard_error": 0.078, "cells": 126, "mean_from_the_stack_with_no_layer": 0.047}, "r2SCAN": {"vacuum_step_hafnia_less_silica_eV": -0.984, "slab_gap_eV": 2.913, "highest_filled_state_shares": {"O": 0.95, "Si": 0.0, "Hf": 0.05, "W": 0.0, "Ta": 0.0}, "lowest_empty_state_shares": {"O": 0.38, "Si": 0.0, "Hf": 0.07, "W": 0.55, "Ta": 0.0}, "threshold_shift_V": -0.615, "largest_force_left_eV_per_angstrom": 0.118, "dopants": {"Ta": {"effective_coordination_number": 4.91, "oxygen_bond_angstrom": 1.923, "share_of_its_oxygens_on_Si": 0.27, "share_of_its_oxygens_on_Hf": 0.82}, "W": {"effective_coordination_number": 5.01, "oxygen_bond_angstrom": 1.874, "share_of_its_oxygens_on_Si": 0.36, "share_of_its_oxygens_on_Hf": 0.64}}, "Si_O_Si_bridges": 40, "oxygens_on_one_Si": 16, "O_O_bonds": 0}, "structure_from_the_learned_potentials": {"cell_angstrom": [10.5, 10.5, 29.0], "elements": "O O Si O O Si O Si Si O O O Si O O O O O O O O O O Si O O O O O Si Si O Si Si O O O O Si O O O O Si Si O Si Si Si O O Si Si O Si O O O Si O O O Si O Si O O Si O O O Si O O Hf O O O Hf O Hf O O O O O O Hf O O Hf O O O O O Hf O Hf O Hf O Hf O Hf Hf O Hf Hf Hf O Hf O O Hf O O Hf O Hf O Hf O O O O O O O O Hf Hf O Hf O O O O Hf O Hf O O O W O O O O O Ta O W O O O O Ta O", "tags": "101110010000011110111100011001100101111000100010100000101101001000011010121221211211122112111121122211222212222121212122112212211112111222211212111111111111111", "positions_angstrom": [[6.902, 6.19, 11.086], [4.267, 9.809, 9.06], [2.578, 2.848, 10.724], [0.944, 1.808, 14.25], [1.625, 2.874, 12.0], [1.011, 0.326, 7.013], [6.202, 9.382, 7.14], [9.934, 8.833, 13.861], [4.406, 6.244, 7.481], [1.91, 1.123, 5.911], [3.037, 5.492, 7.872], [6.726, 3.792, 5.452], [10.164, 8.204, 6.9], [1.092, 7.028, 10.488], [8.428, 9.601, 13.687], [2.727, 8.018, 12.517], [9.82, 1.803, 12.007], [7.624, 4.59, 7.87], [2.026, 9.506, 10.64], [9.736, 7.343, 14.383], [3.982, 3.434, 11.261], [2.883, 1.363, 10.171], [8.337, 10.475, 8.13], [10.288, 6.881, 9.441], [7.386, 8.302, 9.179], [1.929, 3.845, 9.615], [7.215, 8.742, 11.661], [5.408, 3.419, 7.734], [9.9, 5.67, 8.436], [7.18, 6.507, 16.565], [6.909, 4.614, 11.445], [10.489, 1.35, 7.718], [3.357, 1.663, 6.438], [1.475, 8.276, 11.511], [8.288, 2.269, 6.798], [0.209, 8.792, 12.419], [10.274, 4.066, 13.482], [0.547, 6.477, 17.726], [7.617, 7.589, 10.617], [9.252, 4.658, 5.948], [2.946, 2.609, 7.719], [0.332, 9.541, 6.287], [5.975, 4.352, 12.712], [2.288, 4.052, 8.047], [7.985, 3.82, 6.48], [8.599, 2.178, 9.434], [8.51, 2.181, 11.119], [4.647, 9.438, 7.519], [2.803, 10.379, 9.56], [0.233, 6.815, 6.265], [1.908, 10.267, 8.237], [6.268, 4.406, 8.723], [8.918, 1.454, 8.036], [4.84, 5.424, 6.116], [3.679, 8.753, 13.641], [10.433, 8.205, 8.514], [4.449, 2.454, 13.728], [6.303, 3.812, 10.171], [7.622, 9.087, 7.793], [9.136, 7.067, 10.551], [4.16, 0.255, 6.666], [5.475, 5.844, 8.69], [0.373, 2.652, 12.974], [4.175, 7.852, 7.272], [10.364, 5.351, 6.903], [8.543, 8.26, 6.74], [1.026, 4.237, 7.046], [4.474, 3.728, 12.762], [6.367, 0.653, 14.33], [4.233, 2.712, 5.522], [7.9, 5.639, 15.42], [5.255, 3.833, 6.137], [7.368, 1.05, 11.716], [6.713, 0.719, 23.488], [6.952, 2.32, 19.394], [6.716, 4.218, 23.498], [1.462, 0.717, 23.488], [3.074, 1.354, 19.337], [2.757, 9.459, 23.119], [0.37, 9.347, 17.791], [4.593, 7.866, 17.952], [9.483, 2.466, 21.729], [8.304, 2.004, 17.701], [9.926, 4.136, 16.369], [4.008, 7.451, 14.574], [9.154, 7.718, 23.54], [6.761, 5.965, 21.536], [4.382, 4.588, 18.078], [5.418, 2.382, 17.897], [6.758, 9.468, 21.531], [1.569, 5.846, 19.354], [0.158, 0.961, 19.857], [0.432, 7.54, 19.942], [5.774, 7.617, 19.596], [6.762, 2.475, 21.534], [3.976, 6.273, 16.837], [8.133, 3.871, 16.955], [1.51, 5.963, 21.536], [2.76, 2.462, 23.122], [6.714, 7.72, 23.489], [7.131, 9.389, 19.459], [8.47, 9.336, 17.95], [8.009, 9.465, 23.114], [4.23, 9.461, 21.729], [0.096, 0.716, 22.014], [8.01, 2.464, 23.118], [5.111, 9.356, 13.004], [8.01, 5.965, 23.121], [2.758, 5.96, 23.124], [0.095, 7.715, 22.015], [3.903, 7.712, 23.546], [5.229, 2.277, 15.532], [3.908, 4.211, 23.548], [6.386, 5.348, 17.538], [5.344, 7.713, 22.018], [5.539, 4.346, 19.82], [4.232, 5.963, 21.735], [9.653, 0.516, 18.209], [1.462, 7.712, 23.491], [0.099, 4.216, 22.019], [2.554, 4.015, 18.528], [1.548, 0.498, 15.534], [9.154, 0.713, 23.54], [9.481, 9.467, 21.723], [3.486, 6.411, 19.099], [3.902, 0.707, 23.542], [1.512, 2.472, 21.535], [6.168, 7.715, 16.537], [0.419, 4.188, 19.88], [8.076, 0.656, 19.742], [10.063, 5.413, 14.889], [5.349, 4.215, 22.022], [1.56, 5.774, 15.174], [1.373, 2.472, 19.279], [0.834, 1.504, 17.364], [4.235, 2.465, 21.735], [1.508, 9.463, 21.532], [9.158, 4.214, 23.542], [5.344, 0.713, 22.016], [0.147, 9.772, 14.976], [7.24, 5.928, 19.509], [1.465, 4.215, 23.497], [8.399, 6.604, 17.68], [9.482, 5.965, 21.732], [4.263, 0.527, 18.284], [3.316, 9.438, 18.2], [8.334, 7.683, 19.85], [6.952, 3.086, 15.597], [3.564, 4.896, 13.408], [5.718, 9.772, 17.968], [9.907, 7.86, 18.377], [3.749, 1.03, 16.562], [6.858, 10.18, 12.928], [8.263, 3.73, 11.592], [5.501, 0.748, 19.869], [4.161, 4.017, 15.991], [8.042, 4.108, 19.129], [3.364, 5.725, 15.083], [2.909, 9.895, 14.5]]}, "structure_after_r2SCAN": {"cell_angstrom": [10.5, 10.5, 29.0], "elements": "O O Si O O Si O Si Si O O O Si O O O O O O O O O O Si O O O O O Si Si O Si Si O O O O Si O O O O Si Si O Si Si Si O O Si Si O Si O O O Si O O O Si O Si O O Si O O O Si O O Hf O O O Hf O Hf O O O O O O Hf O O Hf O O O O O Hf O Hf O Hf O Hf O Hf Hf O Hf Hf Hf O Hf O O Hf O O Hf O Hf O Hf O O O O O O O O Hf Hf O Hf O O O O Hf O Hf O O O W O O O O O Ta O W O O O O Ta O", "tags": "101110010000011110111100011001100101111000100010100000101101001000011010121221211211122112111121122211222212222121212122112212211112111222211212111111111111111", "positions_angstrom": [[6.927, 6.145, 11.063], [4.267, 9.809, 9.06], [2.625, 2.823, 10.653], [1.029, 1.771, 14.157], [1.733, 2.826, 11.958], [1.011, 0.326, 7.013], [6.202, 9.382, 7.14], [10.03, 8.775, 13.879], [4.406, 6.244, 7.481], [1.91, 1.123, 5.911], [3.037, 5.492, 7.872], [6.726, 3.792, 5.452], [10.164, 8.204, 6.9], [1.113, 6.983, 10.447], [8.54, 9.553, 13.634], [2.865, 7.885, 12.358], [9.896, 1.77, 11.94], [7.624, 4.59, 7.87], [2.024, 9.474, 10.627], [9.815, 7.314, 14.47], [4.068, 3.378, 11.098], [2.886, 1.335, 10.123], [8.337, 10.475, 8.13], [10.288, 6.881, 9.441], [7.386, 8.302, 9.179], [1.916, 3.839, 9.602], [7.296, 8.686, 11.639], [5.408, 3.419, 7.734], [9.9, 5.67, 8.436], [7.331, 6.254, 16.35], [6.959, 4.572, 11.43], [10.489, 1.35, 7.718], [3.357, 1.663, 6.438], [1.543, 8.201, 11.476], [8.288, 2.269, 6.798], [0.324, 8.684, 12.453], [10.384, 4.055, 13.342], [0.706, 6.197, 17.489], [7.632, 7.537, 10.584], [9.252, 4.658, 5.948], [2.946, 2.609, 7.719], [0.332, 9.541, 6.287], [6.001, 4.291, 12.67], [2.288, 4.052, 8.047], [7.985, 3.82, 6.48], [8.599, 2.178, 9.434], [8.558, 2.153, 11.111], [4.647, 9.438, 7.519], [2.8, 10.351, 9.556], [0.233, 6.815, 6.265], [1.908, 10.267, 8.237], [6.268, 4.406, 8.723], [8.918, 1.454, 8.036], [4.84, 5.424, 6.116], [3.799, 8.632, 13.484], [10.433, 8.205, 8.514], [4.556, 2.269, 13.518], [6.37, 3.778, 10.147], [7.622, 9.087, 7.793], [9.154, 7.041, 10.557], [4.16, 0.255, 6.666], [5.475, 5.844, 8.69], [0.461, 2.616, 12.893], [4.175, 7.852, 7.272], [10.364, 5.351, 6.903], [8.543, 8.26, 6.74], [1.026, 4.237, 7.046], [4.532, 3.592, 12.623], [6.436, 0.474, 14.33], [4.233, 2.712, 5.522], [8.05, 5.422, 15.182], [5.255, 3.833, 6.137], [7.426, 1.014, 11.718], [6.912, 0.424, 23.252], [7.129, 2.056, 19.158], [6.915, 3.924, 23.262], [1.661, 0.422, 23.252], [3.262, 1.081, 19.135], [2.956, 9.164, 22.883], [0.565, 9.083, 17.664], [4.755, 7.636, 17.752], [9.682, 2.172, 21.493], [8.466, 1.747, 17.455], [10.086, 3.934, 16.162], [4.158, 7.333, 14.415], [9.354, 7.424, 23.304], [6.96, 5.67, 21.3], [4.538, 4.363, 17.871], [5.584, 2.104, 17.655], [6.957, 9.174, 21.295], [1.735, 5.558, 19.124], [0.324, 0.694, 19.625], [0.618, 7.234, 19.716], [5.965, 7.349, 19.366], [6.961, 2.18, 21.298], [4.14, 6.06, 16.649], [8.293, 3.615, 16.722], [1.709, 5.668, 21.3], [2.959, 2.168, 22.886], [6.913, 7.425, 23.254], [7.316, 9.118, 19.22], [8.643, 9.057, 17.709], [8.208, 9.17, 22.879], [4.429, 9.166, 21.493], [0.295, 0.422, 21.779], [8.209, 2.17, 22.883], [5.2, 9.289, 12.87], [8.209, 5.671, 22.885], [2.958, 5.666, 22.888], [0.294, 7.421, 21.779], [4.102, 7.418, 23.31], [5.343, 2.101, 15.338], [4.107, 3.916, 23.312], [6.558, 5.073, 17.309], [5.543, 7.418, 21.782], [5.728, 4.047, 19.582], [4.431, 5.668, 21.5], [9.817, 0.249, 17.975], [1.661, 7.418, 23.255], [0.298, 3.921, 21.783], [2.734, 3.74, 18.322], [1.719, 0.442, 15.373], [9.354, 0.418, 23.304], [9.68, 9.172, 21.487], [3.661, 6.138, 18.898], [4.102, 0.413, 23.306], [1.711, 2.178, 21.299], [6.323, 7.465, 16.348], [0.59, 3.909, 19.65], [8.259, 0.382, 19.493], [10.209, 5.334, 14.803], [5.548, 3.92, 21.786], [1.699, 5.733, 15.009], [1.554, 2.193, 19.077], [0.996, 1.297, 17.182], [4.434, 2.171, 21.499], [1.707, 9.169, 21.296], [9.357, 3.919, 23.306], [5.543, 0.418, 21.78], [0.226, 9.759, 14.958], [7.431, 5.661, 19.283], [1.664, 3.921, 23.261], [8.56, 6.336, 17.456], [9.682, 5.671, 21.496], [4.436, 0.289, 18.05], [3.48, 9.207, 17.946], [8.533, 7.415, 19.632], [7.074, 2.892, 15.367], [3.567, 4.718, 13.254], [5.886, 9.536, 17.738], [10.088, 7.591, 18.164], [3.843, 0.846, 16.353], [6.959, 10.098, 12.882], [8.306, 3.69, 11.602], [5.687, 0.481, 19.634], [4.285, 3.839, 15.784], [8.219, 3.841, 18.902], [3.492, 5.602, 14.897], [2.982, 9.752, 14.309]]}, "run_times": ["melt and quench of 2 cells with the learned potential PET-MAD, 64 runs (159 atoms): 2,509 to 5,052 s each on 4 vCPUs (AMD EPYC, Intel Xeon).", "r²SCAN relaxation, 128 runs (159 atoms): 104 to 680 s each on 16 vCPUs (AMD EPYC, Intel Xeon).", "HSE06 single point, 4 runs (159 atoms): 399 to 726 s each on 16 vCPUs (AMD EPYC)."]}